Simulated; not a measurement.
{"formula": "Mo2BC", "space_group": "Cmcm", "property": "relaxed structure and ground state", "method": {"name": "vdW-DF3-opt2", "program": "VASP 6.6.1", "in_general": "The crystal is relaxed with density functional theory in VASP, a plane-wave PAW code, using vdW-DF3-opt2, a nonlocal van der Waals functional, with spin. DFT starts from a learned potential's guess (PET-MAD or PET-OMat) where that lies near the starting structure, and from the starting structure too where the guess goes far. A few collinear magnetic orders are tried wherever a moment survives, and the relaxation keeps the starting symmetry unless such an order lowers it. All this is at 0 K, for perfectly ordered crystals, without zero-point energy, spin–orbit coupling or a Hubbard U. VASP gives the energies, forces and stresses, and our own optimiser moves the atoms and the cell, with the stress corrected for the finite cutoff."}, "structure": {"cell": {"a": 3.092, "b": 17.445, "c": 3.061}, "sites": [["Mo", "4c", 0, 0.0721, 0.25], ["Mo", "4c", 0, 0.315, 0.25], ["B", "4c", 0, 0.4718, 0.25], ["C", "4c", 0, 0.1916, 0.25]], "relaxed_in": "vdW-DF3-opt2", "starting_structure": "a calculated one from the Materials Project", "before_relaxation": {"space_group": "Cmcm", "cell": {"a": 3.115, "b": 17.541, "c": 3.077}, "sites": [["Mo", "4c", 0, 0.0719, 0.25], ["Mo", "4c", 0, 0.3145, 0.25], ["B", "4c", 0, 0.4721, 0.25], ["C", "4c", 0, 0.1912, 0.25]]}}, "values": {"volume_Å3_per_atom": 10.32, "density_g_per_cm3": 8.64, "formation_energy_eV_per_atom": -0.307, "band_gap_eV": 0.0, "magnetic_order": "none"}, "notes_on_the_results": {"notes": ["Relaxed Mo₂BC: space group Cmcm, 8 atoms in the primitive cell, 10.32 Å³ per atom, 8.64 g/cm³", "Neighbours: Mo1 has 1 C at 2.08 Å, 6 B (4 at 2.31 and 2 at 2.33 Å) and 10 Mo (6 at 2.94, 2 at 3.06 and 2 at 3.09 Å). Mo2 has 5 C (1 at 2.15 and 4 at 2.18 Å), 1 B at 2.74 Å and 12 Mo at 2.94 to 3.14 Å [MoC₅B octahedron, uneven bonds]. B has 2 B at 1.82 Å (115° apart) and 7 Mo (4 at 2.31, 2 at 2.33 and 1 at 2.74 Å). C has 6 Mo (1 at 2.08, 1 at 2.15 and 4 at 2.18 Å).", "Formation energy: −0.307 eV per atom, from bcc Mo (space group Im-3m), α-rhombohedral B (space group R-3m) and graphite (space group P6_3/mmc).", "Magnetism: no moments. No lower state came from starting with parallel spins.", "Band gap (vdW-DF3-opt2): none, so it is a metal. The density of states at the Fermi level, averaged over about 0.1 eV, is 0.37 per eV per atom."]}, "run_times": {"this_calculation": ["VASP, vdW-DF3-opt2 single point, 4 runs (8 atoms): from 30 s (60 k-points, spin-polarised, light settings) to 77 s (640 k-points) on 16 vCPUs, summing to 3.2 min.", "The learned potential PET-OMat, finite-difference Hessian to precondition DFT's relaxation, 2 runs (8 atoms): 9 to 10 s each on 4 vCPUs (AMD EPYC).", "VASP, vdW-DF3-opt2 relaxation, 2 runs (8 atoms): 3.2 min (640 k-points, 3 steps) and 3.7 min (240 k-points, 5 steps) on 16 vCPUs (AMD EPYC).", "VASP, vdW-DF3-opt2 single point with band energies (8 atoms, 640 k-points, bands at 264 k-points): 1.9 min on 16 vCPUs (AMD EPYC).", "Together these used 3.2 vCPU-hours."]}}